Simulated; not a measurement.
{"formula": "BaNiCr2O8", "space_group": "R-3", "property": "relaxed structure and formation energy", "method": {"name": "r²SCAN+U (U = 2.4 eV on Ni and 1 eV on Cr)", "program": "dft", "known_error": "On oxides and halides with a U in our tests, it missed measured formation enthalpies by 0.03 eV per atom and volumes by 1% on average. Its competing phases and elements may have used any of our builds. Put on one zero, their energies agreed within 0.13 meV per atom in nine of ten, but about one magnetic run in fifty ended in another state."}, "notes": ["A learned potential took the relaxation's first steps, and DFT finished it. No distortion of lower symmetry was looked for, except any that an order of spins or orbitals brings, so the crystal may be unstable against one.", "The hull is built from a list of measured and predicted phases of these elements, in the same method. Most of those were relaxed by a learned potential and then loosely by DFT, which in a few left the potential's cell as it was.", "The energies of the metals with a U, and of O₂, F₂ and Cl₂, each have a shift that is fitted to measured formation enthalpies.", "A label such as O1 counts that element's sites, in the structure's order.", "The formation energy is relative to bcc Ba, Ni's fitted energy, Cr's fitted energy and O₂'s fitted energy.", "Our list of phases has no other structure of this formula, so none was compared.", "In our tests on oxides of divalent Mn or Ni, the gap in r²SCAN with a U was mostly too narrow, by up to 1.8 eV.", "r²SCAN+U can choose the wrong magnetic order, or give one to a crystal that really has none."], "caution": "Some of these results are doubtful; see the notes after them.", "values": {"formation_energy_eV_per_atom": -2.006, "energy_above_hull_meV_per_atom": 31, "band_gap_eV": 2.63, "gap_is_direct": false, "least_direct_gap_eV": 2.67, "density_g_per_cm3": 4.49, "volume_Å3_per_atom": 13.18, "magnetic_order": "ferromagnetic", "kind_of_order_is_decided_in_this_method": false, "net_moment_μB_per_formula_unit": 2.0, "dimensions_of_bonding": 3, "is_polar": false, "nearest_neighbours_Å": {"Cr–O": 1.64, "Ni–O": 2.04, "Ba–O": 2.91}, "neighbours": {"Ba": "12 O (6 at 2.91 and 6 at 3.03 Å) [BaO₁₂ cuboctahedron]", "Ni": "6 O at 2.04 Å [NiO₆ octahedron]", "Cr": "4 O at 1.64 Å [CrO₄ tetrahedron]", "O1": "1 Cr at 1.64 Å and 3 Ba at 2.91 Å", "O2": "1 Cr at 1.64 Å, 1 Ni at 2.04 Å (Cr–O–Ni 129°) and 1 Ba at 3.03 Å"}, "shortest_distances_of_other_pairs_Å": {"Ni–Cr": 3.33, "Ba–Cr": 3.5}, "lowest_mixture_of_other_formulas": [{"formula": "BaCrO4", "space_group": "Pnma", "share_of_atoms": 0.5, "formation_energy_eV_per_atom": -2.51, "structure_is_from": "the Materials Project"}, {"formula": "NiCrO4", "space_group": "Cmcm", "share_of_atoms": 0.5, "formation_energy_eV_per_atom": -1.564, "structure_is_from": "the Materials Project"}], "energy_above_that_mixture_meV_per_atom": 31}, "structure": {"cell": {"a": 5.009, "c": 21.837}, "sites": [["Ba", "3a", 0, 0, 0], ["Ni", "3b", 0, 0, 0.5], ["Cr", "6c", 0, 0, 0.2427], ["O", "6c", 0, 0, 0.318], ["O", "18f", 0.0106, 0.3618, 0.8879]], "relaxed_in": "r²SCAN+U (U = 2.4 eV on Ni and 1 eV on Cr)", "before_relaxation": {"source": "a calculated one from the Alexandria database", "space_group": "R-3", "cell": {"a": 5.088, "c": 22.312}, "sites": [["Ba", "3a", 0, 0, 0], ["Ni", "3b", 0, 0, 0.5], ["Cr", "6c", 0, 0, 0.2426], ["O", "6c", 0, 0, 0.3174], ["O", "18f", 0.0098, 0.3638, 0.888]]}}, "notes_on_the_results": {"notes": ["Through its 12 O, Ba shares edges with 6 Ba and 6 Cr, and corners with 6 Ni. Through its 6 O, Ni shares corners with 6 Ba and 6 Cr. Through its 4 O, Cr shares edges with 3 Ba, and corners with 3 Ni.", "The magnetic order is undecided, since the lowest states are too close to rank with confidence.", "Occupations of the d shells' natural orbitals, out of 1 for each spin, with U = 1 eV on Cr and 2.4 eV on Ni: Ni, majority 0.99 × 3, 0.98 × 2 and minority 0.99 × 3, 0.14 × 2; Cr, majority 0.45 × 2, 0.44, 0.43 × 2 and minority 0.45 × 2, 0.43, 0.42 × 2.", "The band gap runs from the top of the valence bands at the zone-boundary point k = (0, 0.5, 1) in the majority spin to the bottom of the conduction bands at a point near k = (0.37, −0.16, 0.45) in the other. The least direct gap within one spin lies at the zone-boundary point k = (0, 0.5, 1). Here k is in the reciprocal axes of the conventional cell."]}, "run_times": {"relaxation_and_ground_state": ["The learned potential PET-OMat, first guess at the structure, which DFT may not use (12 atoms): 8 s on 4 vCPUs (Intel Xeon).", "r²SCAN+U single point, 6 runs (12 atoms): from 9 s (81 k-points, light settings) to 16 s (128 k-points, spin-polarised, light settings) on 4 vCPUs (AMD EPYC), summing to 80 s.", "r²SCAN+U single point, 8 runs (spin-polarised): from 8 s (12 atoms, 256 k-points, light settings) to 1.9 min (48 atoms, 64 k-points) on 16 vCPUs (AMD EPYC), summing to 4.5 min.", "r²SCAN+U relaxation (12 atoms, 64 k-points, spin-polarised, 7 steps): 13 s on 16 vCPUs (AMD EPYC).", "r²SCAN+U single point with band energies, 3 runs (12 atoms, 256 k-points, spin-polarised): from 10 s (bands at 44 k-points) to 18 s (bands at 71 k-points) on 16 vCPUs (AMD EPYC), summing to 42 s.", "Together these used 92 vCPU-minutes."]}}